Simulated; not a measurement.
{"material": "amorphous Al₇₀Sr₃₀ oxide", "nominal_atomic_percent": {"Al": 29.79, "O": 57.45, "Sr": 12.77}, "how_its_cells_were_made": "The learned potential PET-MAD-S 1.6 cooled 6 melts of about 101 atoms (starting temperature 3500 to 4000 K) at 76 to 89 K/ps, with its pressure corrected to DFT's, to 45% of their starting temperature, and then to 300 K in a few ps. VASP, in r²SCAN+rVV10 without spin, then relaxed each glass's atoms and volume at 0 K. Springs kept the hot anions from pairing. So fast a quench leaves more disorder than a real glass has, and the composition may really crystallise or unmix.", "cell": "Number 6 of 6. One cell's values scatter about the glass's.", "atoms_in_the_cell": {"Al": 30, "O": 58, "Sr": 13}, "structure": {"method": "A learned potential's quench, last relaxed in r²SCAN+rVV10 by our DFT code.", "cubic_cell_side_angstrom": 11.06, "positions_angstrom": {"Al": [[4.79, 8.97, 7.08], [9.23, 6.88, 5.1], [6.79, 6.26, 7.33], [2.49, 7.18, 7.92], [4.77, 4.82, 0.4], [8.86, 1.2, 9.49], [0.16, 8.73, 8.34], [9.23, 6.43, 8.32], [10.18, 9.8, 4.28], [6.49, 7.64, 3.86], [2.0, 5.4, 1.88], [4.66, 5.89, 5.85], [6.57, 10.26, 10.98], [10.31, 0.37, 7.16], [1.45, 2.01, 8.67], [4.41, 0.02, 1.85], [10.55, 4.46, 3.64], [6.71, 0.62, 7.64], [9.27, 0.02, 1.48], [5.1, 0.05, 4.93], [7.98, 5.44, 2.55], [0.18, 10.68, 10.54], [2.14, 4.86, 10.01], [1.29, 10.87, 2.62], [7.17, 9.89, 2.91], [10.48, 4.22, 8.87], [8.73, 9.49, 9.85], [4.91, 5.09, 3.36], [6.7, 7.4, 0.65], [10.37, 1.58, 4.1]], "O": [[7.92, 6.59, 3.91], [9.39, 4.43, 2.34], [10.01, 10.88, 9.17], [10.07, 5.66, 9.79], [10.52, 5.89, 4.61], [0.2, 9.96, 7.13], [1.18, 4.43, 3.12], [9.75, 8.48, 5.22], [4.87, 10.4, 0.24], [6.5, 4.56, 2.95], [1.91, 7.13, 1.81], [0.38, 1.69, 7.3], [9.36, 2.9, 9.1], [9.01, 9.91, 2.95], [1.15, 3.84, 8.87], [4.33, 1.72, 1.64], [10.02, 0.27, 5.27], [5.97, 10.07, 7.73], [5.01, 6.72, 4.16], [6.04, 4.9, 6.53], [7.36, 10.86, 1.37], [4.11, 4.43, 4.77], [7.53, 10.96, 9.65], [5.61, 10.91, 3.2], [2.49, 6.47, 9.51], [9.65, 9.64, 0.26], [7.54, 6.01, 8.85], [3.79, 1.22, 5.01], [1.06, 1.19, 10.15], [8.34, 6.82, 6.64], [6.33, 0.91, 5.89], [3.1, 6.2, 6.57], [9.09, 1.4, 0.18], [5.24, 6.53, 0.27], [9.46, 8.25, 8.73], [0.79, 9.68, 3.78], [5.56, 7.39, 6.77], [8.55, 0.81, 7.49], [6.44, 8.31, 2.2], [7.19, 8.65, 10.56], [0.9, 9.13, 9.94], [6.33, 2.13, 8.41], [8.02, 6.33, 1.05], [3.78, 4.9, 1.99], [1.23, 4.77, 0.44], [9.32, 1.43, 2.72], [6.89, 9.16, 4.57], [0.77, 7.27, 7.58], [10.23, 3.17, 4.81], [0.95, 1.37, 3.41], [6.02, 3.61, 0.37], [4.21, 9.66, 5.54], [0.22, 0.01, 1.25], [9.93, 4.95, 7.38], [2.91, 10.28, 2.25], [3.06, 1.72, 8.12], [3.35, 8.71, 8.06], [3.67, 4.14, 10.29]], "Sr": [[2.75, 8.29, 3.79], [0.98, 4.96, 6.22], [4.55, 1.91, 10.18], [7.94, 4.39, 10.51], [11.04, 2.56, 1.01], [2.28, 11.04, 6.46], [2.98, 2.66, 3.37], [8.33, 3.19, 6.66], [6.9, 2.2, 2.14], [4.68, 2.78, 6.67], [8.06, 9.34, 6.59], [3.24, 8.38, 10.83], [10.7, 7.26, 0.49]]}}, "density": {"method": "The volume that VASP's r²SCAN+rVV10 gave after the learned potential's quench.", "known_error": "It was 4% from the measured density (root mean square) in 45 oxide glasses and dense films.", "g_per_cm3": 3.53}, "thermal_conductivity": {"method": "Calculated by the harmonic theory of Allen and Feldman, in r²SCAN+rVV10 without spin, by our plane-wave PAW DFT code. That relaxed the cell's atoms again at its volume, to 0.003 eV/Å, and found its force constants by perturbation theory, at 500 eV and Γ. They were interpolated to 4×4×4 wavevectors, with the long-ranged forces of the Born charges. A mode's diffusivity sums its couplings to the others by the heat flux, and we gave that sum's delta function a Gaussian's standard deviation of 1.3 meV, which is four spacings of the lower half of the modes. The modes have Bose–Einstein statistics, and the structure is frozen at every temperature. Anharmonicity, the long free paths of sound waves, any electrons' heat and a film's interfaces are left out.", "known_error": "It usually reads low, and it failed its check on films. For about 55 bulk oxide glasses at room temperature, it gave a median 0.8 of the measured value, and 0.65 to 1.1 for eight in ten. About a quarter of those were measured as diffusivities, which we multiplied by our own heat capacities. For 19 oxide and nitride films the median was 0.8 too, but that range was 0.5 to 1.6, and it predicted the changes between one laboratory's films no better than assuming none. In–Zn and In–Ga–Zn oxides read 0.45 to 0.75, and no oxide of Hf or Zr could be checked. Other temperatures are nearly unchecked, and the cold values can be much lower still, as Si₃N₄'s was at 100 K.", "at_300_k_w_per_m_k": 0.852, "along_x_y_and_z_at_300_k_w_per_m_k": [0.903, 0.817, 0.836], "by_temperature_w_per_m_k": {"100 K": 0.399, "150 K": 0.57, "200 K": 0.695, "250 K": 0.786, "300 K": 0.852, "400 K": 0.937, "500 K": 0.987, "600 K": 1.02}}, "dielectric_response": {"method": "Perturbation theory in r²SCAN+rVV10 by our DFT code, on a shifted 2×2×2 mesh, with the ions' part from the harmonic modes at Γ. One soft mode can dominate that part in a cell.", "known_error": "These weren't themselves checked against measurements. In 356 oxide cells both constants were a median 2% above those of a method in VASP, whose static constant erred by about 25% against measured oxides. That one was 1.6 to 1.8 times too high for five of nine films with much La or Zr, and only 0.4 to 0.6 of the four highest measured constants, those of Nb₂O₅, SrTa₂O₆, LaLuO₃ and a bismuth borate.", "electronic_dielectric_constant": 2.82, "static_dielectric_constant": 10.1, "mean_born_charges_e": {"Al": 2.57, "O": -1.87, "Sr": 2.42}}, "run_times": ["r²SCAN+rVV10 relaxation, perturbation theory with a field and Allen–Feldman sums in our DFT code (101 atoms): 413 s on 16 vCPUs (AMD EPYC)."]}